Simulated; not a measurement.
{"material": "Ca₅Ag₃ on SiGe(001)", "family": "metallic compounds on silicon and germanium", "design": {"semiconductor": "SiGe", "face": "(001)", "contact": "Ca5Ag3"}, "name": "Ca₅Ag₃ on SiGe(001)", "semiconductor": "SiGe", "semiconductor_face": "(001)", "contact": "Ca5Ag3", "contact_structure": "relaxed from COD 1509954", "contact_space_group": "I4/mcm", "spin": "none, so any magnetic order is left out", "terminating_element": null, "segregated_element": null, "method": "Periodic cells of alternating semiconductor and contact, each with two interfaces and its own orientation of the contact, which takes the strain. The learned potential PET-MAD chose each cell's endings and arrangement. Our DFT code then relaxed all but the semiconductor's middle in r²SCAN (PAW, 480 eV). A barrier joins r²SCAN's Fermi level to the bulk's HSE06 band edges through the electrostatic potential in that middle, with spin–orbit coupling in the valence edge. It and the interface energy are means of the cell's two interfaces. The interface energy is against the bulk semiconductor and the strained contact, whose strain energy is the learned potential's, at the chemical potentials given, which are in the middle of any range that is left free, and against the pure element for any added atoms. That with no reservoir has each cell at the potentials that favour it least, of those that the two crystals allow. A relaxation has settled once its forces are under 0.12 eV/Å and the next step promises under 0.03 eV, or once they are under 0.35 eV/Å and two steps have gained under 0.03 eV.", "check_against_measurements": {"summary": "This method failed its comparison with measurements on such contacts. Against published barriers of 12 compound contacts on Si and Ge, half of them sputtered nitrides and most with one reading, it was 0.30 eV off (root mean square). The difference between two contacts was 0.36 eV off, which is worse than the 0.26 eV of predicting none, and had the right sign in only 7 of 18 pairs that differ by 0.2 eV or more. Three of the nitrides, including the worst miss, had an amorphous layer at the interface, which the calculation lacks, but it fails without them too. SiGe and interface energies are unchecked. So these values are this method's, and aren't known to be a real contact's.", "properties": {}}, "notes": ["every interface is clean and at 0 K; the search lets the outer 3 to 4 Å of each crystal mix, which for a reactive metal can take up most or all of the contact, as that may be only 11 Å thick", "the search is short and can miss the lowest arrangement, and the barriers have no image lowering or band bending", "the k-mesh is shifted to leave out the zone's centre, so states at a band's very edge aren't sampled; a negative barrier means that the Fermi level lies in the band, and its size is rough", "VASP supplied the band edges' small steps from the k-mesh to the true extrema, and the spin–orbit shift", "SiGe is an ordered crystal, which stands for the alloy with equal parts"], "caution": "Some of these results are doubtful; see the notes after them.", "electron_barrier_eV": 0.3, "hole_barrier_eV": 0.74, "hse06_band_gap_eV": 1.03, "interface_energy_J_per_m2": -0.93, "interface_energy_with_no_reservoir_J_per_m2": -0.77, "values_are": "means over the cells", "cells_without_a_result": 0, "barrier_standard_error_eV": 0.14, "barrier_standard_error_is": "from the 0.14 eV by which such a contact's cells usually scatter", "chemical_potentials_against_the_elements_eV": {"Si": 0.01, "Ge": 0.01, "Ca": -0.2, "Ag": -0.35}, "cells": [{"contact_face": "(001)", "contact_strains_percent": [-1.4, -1.4], "area_angstrom2": 61.5, "formula": "Ag14Ca29Ge42Si36", "electron_barrier_eV": 0.3, "hole_barrier_eV": 0.74, "interface_energy_J_per_m2": -0.93, "rough_electron_barriers_at_the_semiconductors_upper_and_lower_faces_from_the_field_in_its_middle_eV": [0.36, 0.24], "k_mesh": [4, 4, 1], "largest_force_eV_per_angstrom": 0.113, "relaxation_settled": true, "thickest_mixed_layer_angstrom": 3.9, "contact_atoms": 43, "contact_atoms_over_3.6_angstrom_from_the_semiconductors": 23, "structure_from_the_learned_potential": {"lattice_angstrom": [[7.841, 0.0, 0.0], [0.0, 7.841, 0.0], [-2.713, 2.64, 46.801]], "species": ["Ca", "Ca", "Ca", "Ca", "Ag", "Ag", "Ge", "Ge", "Ca", "Ca", "Ca", "Ca", "Ge", "Ge", "Ge", "Ge", "Si", "Si", "Si", "Si", "Ge", "Ge", "Ge", "Ge", "Si", "Si", "Si", "Si", "Ge", "Ge", "Ge", "Ge", "Si", "Si", "Si", "Si", "Ge", "Ge", "Ge", "Ge", "Si", "Si", "Si", "Si", "Ge", "Ge", "Ge", "Ge", "Si", "Si", "Si", "Si", "Ge", "Ge", "Ge", "Ge", "Si", "Si", "Si", "Si", "Ge", "Ge", "Ge", "Ge", "Si", "Si", "Si", "Si", "Ge", "Ge", "Ge", "Ge", "Si", "Si", "Si", "Si", "Ge", "Ge", "Ge", "Ge", "Ca", "Si", "Si", "Si", "Si", "Ge", "Ge", "Ca", "Ca", "Ca", "Ca", "Ge", "Ge", "Ag", "Ag", "Ca", "Ca", "Ca", "Ca", "Ca", "Ca", "Ag", "Ag", "Ag", "Ag", "Ca", "Ca", "Ca", "Ca", "Ag", "Ag", "Ca", "Ca", "Ca", "Ca", "Ca", "Ca", "Ag", "Ag", "Ag", "Ag"], "cartesian_positions_angstrom": [[2.193, 1.411, -18.193], [6.112, 2.537, -18.192], [7.381, 6.581, -17.844], [3.461, 5.208, -17.841], [0.744, 3.954, -16.954], [4.665, 7.836, -16.956], [1.983, 7.511, -15.786], [5.899, 4.261, -15.781], [3.888, 2.061, -14.863], [7.812, 1.88, -14.867], [0.03, 5.873, -14.184], [3.954, 5.906, -14.178], [1.947, 3.71, -13.29], [5.868, 0.247, -13.289], [1.971, 0.364, -13.217], [5.892, 3.576, -13.213], [7.801, 0.086, -11.84], [3.877, 3.846, -11.837], [3.961, 0.083, -11.829], [0.043, 3.851, -11.826], [3.923, 5.884, -10.483], [7.843, 5.891, -10.482], [0.003, 1.964, -10.342], [3.923, 1.967, -10.342], [1.963, 5.886, -9.072], [5.881, 5.886, -9.072], [5.882, 1.96, -8.978], [1.963, 1.969, -8.978], [1.961, 7.826, -7.633], [5.882, 7.821, -7.63], [5.884, 3.944, -7.634], [1.959, 3.948, -7.631], [3.922, 3.93, -6.243], [3.92, -0.007, -6.242], [-0.001, 3.93, -6.241], [0.001, -0.007, -6.241], [3.921, 5.881, -4.852], [3.921, 1.96, -4.852], [0.0, 5.881, -4.852], [0.0, 1.96, -4.852], [5.881, 1.96, -3.465], [5.881, 5.881, -3.465], [1.96, 1.96, -3.465], [1.96, 5.881, -3.465], [5.881, 3.921, -2.079], [5.881, 0.0, -2.079], [1.96, 3.921, -2.079], [1.96, 0.0, -2.079], [0.0, 0.0, -0.693], [0.0, 3.921, -0.693], [3.921, 0.0, -0.693], [3.921, 3.921, -0.693], [0.0, 1.96, 0.693], [0.0, 5.881, 0.693], [3.921, 1.96, 0.693], [3.921, 5.881, 0.693], [1.96, 5.881, 2.079], [1.96, 1.96, 2.079], [5.881, 5.881, 2.079], [5.881, 1.96, 2.079], [1.96, 0.0, 3.465], [1.96, 3.921, 3.465], [5.881, 0.0, 3.465], [5.881, 3.921, 3.465], [3.921, 3.921, 4.852], [3.921, 0.0, 4.852], [7.841, 3.921, 4.852], [7.841, 0.0, 4.852], [3.936, 5.88, 6.251], [3.955, 1.958, 6.226], [7.822, 5.882, 6.311], [7.798, 1.959, 6.187], [1.93, 1.971, 7.486], [5.902, 1.938, 7.647], [2.0, 5.883, 7.674], [5.833, 5.881, 7.744], [1.963, 0.133, 8.964], [1.988, 3.801, 8.985], [5.87, 3.858, 9.094], [5.829, 0.037, 9.139], [3.278, 5.913, 10.698], [0.062, 0.013, 10.453], [0.058, 3.883, 10.451], [3.93, 3.167, 10.481], [3.835, 0.809, 10.508], [0.261, 5.861, 11.897], [0.092, 1.945, 11.924], [5.751, 0.013, 12.774], [2.223, 3.698, 13.078], [5.901, 3.934, 12.98], [1.994, 0.101, 13.315], [3.868, 5.853, 14.312], [4.359, 1.886, 14.653], [6.096, 6.485, 15.607], [2.034, 2.436, 15.837], [7.087, 1.412, 16.427], [0.883, 5.266, 16.526], [4.574, 4.056, 16.671], [3.545, -0.056, 16.718], [2.029, 2.629, 18.908], [6.106, 6.561, 18.9], [5.046, 1.672, 18.958], [3.056, 5.585, 18.981], [6.992, 3.641, 18.876], [1.114, 7.568, 18.871], [4.693, 3.985, 21.12], [0.769, 5.239, 21.148], [3.429, 0.054, 21.118], [7.336, 1.325, 21.144], [2.095, 2.642, 22.693], [6.032, 6.578, 22.696], [7.356, 3.98, 24.297], [3.441, 5.237, 24.29], [0.775, 0.066, 24.279], [4.687, 1.314, 24.274], [6.02, 6.606, 26.543], [2.098, 2.615, 26.544], [1.128, 5.636, 26.464], [7.006, 1.638, 26.541], [3.089, 7.585, 26.54], [5.046, 3.589, 26.467]]}, "structure_relaxed_in_r2scan": {"lattice_angstrom": [[7.841, 0.0, 0.0], [0.0, 7.841, 0.0], [-2.741, 2.642, 46.776]], "species": ["Ca", "Ca", "Ca", "Ca", "Ag", "Ag", "Ge", "Ge", "Ca", "Ca", "Ca", "Ca", "Ge", "Ge", "Ge", "Ge", "Si", "Si", "Si", "Si", "Ge", "Ge", "Ge", "Ge", "Si", "Si", "Si", "Si", "Ge", "Ge", "Ge", "Ge", "Si", "Si", "Si", "Si", "Ge", "Ge", "Ge", "Ge", "Si", "Si", "Si", "Si", "Ge", "Ge", "Ge", "Ge", "Si", "Si", "Si", "Si", "Ge", "Ge", "Ge", "Ge", "Si", "Si", "Si", "Si", "Ge", "Ge", "Ge", "Ge", "Si", "Si", "Si", "Si", "Ge", "Ge", "Ge", "Ge", "Si", "Si", "Si", "Si", "Ge", "Ge", "Ge", "Ge", "Ca", "Si", "Si", "Si", "Si", "Ge", "Ge", "Ca", "Ca", "Ca", "Ca", "Ge", "Ge", "Ag", "Ag", "Ca", "Ca", "Ca", "Ca", "Ca", "Ca", "Ag", "Ag", "Ag", "Ag", "Ca", "Ca", "Ca", "Ca", "Ag", "Ag", "Ca", "Ca", "Ca", "Ca", "Ca", "Ca", "Ag", "Ag", "Ag", "Ag"], "cartesian_positions_angstrom": [[2.214, 1.376, -18.189], [6.137, 2.566, -18.186], [7.384, 6.564, -17.811], [3.462, 5.218, -17.81], [0.78, 3.924, -16.946], [4.701, 7.858, -16.943], [1.969, 7.482, -15.778], [5.888, 4.287, -15.767], [3.863, 2.076, -14.866], [7.796, 1.862, -14.867], [0.025, 5.868, -14.167], [3.945, 5.914, -14.168], [1.942, 3.771, -13.311], [5.862, 0.181, -13.304], [1.968, 0.397, -13.252], [5.889, 3.527, -13.247], [7.794, 0.088, -11.845], [3.868, 3.84, -11.847], [3.955, 0.069, -11.835], [0.041, 3.86, -11.835], [3.917, 5.875, -10.495], [7.835, 5.893, -10.494], [0.0, 1.968, -10.361], [3.918, 1.96, -10.361], [1.956, 5.892, -9.084], [5.876, 5.875, -9.082], [5.88, 1.954, -8.988], [1.959, 1.971, -8.985], [1.96, 7.827, -7.639], [5.879, 7.814, -7.641], [5.88, 3.938, -7.639], [1.957, 3.953, -7.641], [3.918, 3.93, -6.247], [3.921, -0.008, -6.246], [-0.001, 3.929, -6.246], [-0.002, -0.009, -6.247], [3.921, 5.881, -4.852], [3.921, 1.96, -4.852], [0.0, 5.881, -4.852], [0.0, 1.96, -4.852], [5.881, 1.96, -3.465], [5.881, 5.881, -3.465], [1.96, 1.96, -3.465], [1.96, 5.881, -3.465], [5.881, 3.921, -2.079], [5.881, 0.0, -2.079], [1.96, 3.921, -2.079], [1.96, 0.0, -2.079], [0.0, 0.0, -0.693], [0.0, 3.921, -0.693], [3.921, 0.0, -0.693], [3.921, 3.921, -0.693], [0.0, 1.96, 0.693], [0.0, 5.881, 0.693], [3.921, 1.96, 0.693], [3.921, 5.881, 0.693], [1.96, 5.881, 2.079], [1.96, 1.96, 2.079], [5.881, 5.881, 2.079], [5.881, 1.96, 2.079], [1.96, 0.0, 3.465], [1.96, 3.921, 3.465], [5.881, 0.0, 3.465], [5.881, 3.921, 3.465], [3.921, 3.921, 4.852], [3.921, 0.0, 4.852], [7.841, 3.921, 4.852], [7.841, 0.0, 4.852], [3.938, 5.88, 6.251], [3.958, 1.959, 6.232], [7.819, 5.882, 6.314], [7.808, 1.959, 6.193], [1.937, 1.966, 7.504], [5.914, 1.95, 7.645], [2.004, 5.88, 7.667], [5.832, 5.884, 7.742], [1.953, 0.116, 8.98], [1.978, 3.807, 8.997], [5.878, 3.86, 9.102], [5.841, 0.052, 9.134], [3.185, 5.901, 10.788], [0.053, 0.004, 10.478], [0.056, 3.884, 10.478], [3.924, 3.161, 10.463], [3.839, 0.801, 10.483], [0.204, 5.859, 11.943], [0.091, 1.94, 11.942], [5.697, 0.013, 12.818], [2.27, 3.657, 13.131], [5.836, 3.914, 13.021], [2.036, 0.121, 13.366], [3.814, 5.834, 14.27], [4.442, 1.871, 14.726], [6.082, 6.508, 15.594], [2.062, 2.427, 15.85], [7.093, 1.449, 16.406], [0.888, 5.29, 16.455], [4.551, 4.092, 16.618], [3.568, -0.077, 16.681], [2.021, 2.646, 18.888], [6.121, 6.576, 18.887], [5.04, 1.694, 18.938], [3.056, 5.589, 18.97], [6.994, 3.653, 18.852], [1.123, 7.57, 18.832], [4.694, 3.996, 21.096], [0.776, 5.251, 21.144], [3.431, 0.065, 21.081], [7.337, 1.337, 21.121], [2.08, 2.653, 22.688], [6.028, 6.58, 22.695], [7.357, 3.98, 24.298], [3.442, 5.244, 24.282], [0.771, 0.08, 24.279], [4.688, 1.305, 24.267], [6.015, 6.605, 26.534], [2.095, 2.623, 26.535], [1.129, 5.658, 26.456], [7.001, 1.636, 26.523], [3.084, 7.595, 26.52], [5.043, 3.571, 26.451]]}}], "notes_on_the_results": {"notes": ["in its cell the two crystals have mixed, so the interface isn't abrupt: the barrier there is that of the mixed layer found, and not of the contact's own crystal and face, and the interface energy includes the heat of that reaction, as far as this thin cell and short search let it go", "the search could add or remove atoms at the chemical potentials given, as if from a reservoir, and the interface energy includes what that gained; had the two crystals been their only source, with pure elements left over, the same cells would give −0.77 J/m², or less if those elements reacted in turn"]}, "run_times": ["structure search with the learned potential PET-MAD (121 atoms): 495 s on 16 vCPUs (AMD EPYC).", "r²SCAN relaxation in our DFT code (121 atoms): 104 s on 16 vCPUs (AMD EPYC).", "r²SCAN single point in our DFT code (121 atoms): 768 s on 16 vCPUs (AMD EPYC)."]}